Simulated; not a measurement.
{"step": "Al(C2H5)* + H* → Al* + C2H6*", "face": "IrAl(110)", "about": "Part of a network of reactions for the thermal atomic layer deposition of IrAl on itself. The slab was cut from the crystal at rev-vdW-DF2's lattice (a = 3.006 Å), and is 6.5 Å thick, with its lowest 50% of atoms held and Al and Ir outermost. In rev-vdW-DF2 it had the lowest surface energy, by only 1 to 3%, of 8 endings of 5 low-index faces that aren't polar, each in its smallest cell, at chemical potentials midway between those of the film's equilibria with its two neighbouring solids. In rev-vdW-DF2's tests of this slab with Cl, CO and an adatom, a finer k-mesh than the energies' moved an energy of adsorption by up to 0.04 eV (2.2%), a wider cell (where the site was the same) by 0.02 eV (1.0%), and more held layers by 0.08 eV (4.1%), where the percentages are of those energies' mean size.", "method": "Plane-wave PAW DFT in our DFT code. rev-vdW-DF2 made the structures and vibrations, from starts that learned potentials proposed, and r²SCAN+rVV10, optB88-vdW and RPBE are single points on those structures. optB88-vdW is close kin to rev-vdW-DF2, so their agreement shows little, and RPBE has no dispersion, so it binds large fragments too weakly. A star marks what is adsorbed. Each fragment is alone in its cell on a clean face, where a film that grows is crowded and rough. Energies are electronic, with no zero-point energy unless they say so. The slab is Al32Ir32, with its lowest 32 atoms held, in a cell of 1.02 nm² by 25 Å, with a dipole correction. Its k-mesh is 2×2 shifted for structures and 3×3 for energies, which are extrapolated from a Gaussian smearing of 0.2 eV. Each energy had a search for lower electronic states. rev-vdW-DF2's also tested for a magnet, and the other methods have spin only where it found one. Wavenumbers are with the slab held still, so by the reduced mass the stretch of a bond to one of its atoms is too low, by up to about half where that atom is much the lighter. Reactants and products are each at their lowest found, and apart, from runs that aren't among those timed here. Atoms count as bonded within 1.22 times the sum of their covalent radii plus 0.1 Å, and hollows of different stacking aren't told apart.", "search": "The learned potential PET-MAD began 18 scans and 40 guesses with the bonds half made, and refined the lowest, which it also tried at 24 other places. Another learned potential climbed from 32 copies of the lowest tops. DFT tried 3 of the lowest paths, and a lower one may exist. Moves between sites and conformers are taken to be faster than the step. One calculator jumped between all these structures, which is the likely cause of any warning on its trajectory's energy.", "known_errors": ["Against 15 barriers of small molecules on Ru, Rh, Ir and NiAl, derived from measurements (three are those of functionals that match molecular beams, one of them RPBE), the mean absolute error was 0.41 eV (46% of the mean size) in rev-vdW-DF2, 0.50 (55%) in r²SCAN+rVV10, 0.35 (39%) in optB88-vdW and 0.16 (18%) in RPBE. On average rev-vdW-DF2 put the 7 from the gas 0.56 eV (77%) too low, the 5 splittings on the surface 0.29 eV (31%) too low and the 3 recombinations 0.28 eV (22%) too high. In rev-vdW-DF2, 29 differences between them of over 0.2 eV (0.87 on average) were 58% off, and 86% had the right sign. So rev-vdW-DF2 missed our pass mark (0.2 eV and 25%, with differences under 50% off and 85% right in sign). RPBE met it. Trends between faces are barely tested. No measured case had a halogen, a precursor or a large ligand, or was on Mo or a silicide.", "In all 26 whole reactions that were checked against tabulated enthalpies (of metal halides, carbonyls and RuO₄), all four methods put the way from the gaseous precursor to the film too far uphill, by a mean 1.6 to 1.9 eV a molecule (47% to 57% of the mean size). Their spread doesn't show this error, and how it's shared among the steps is unknown.", "A random 162 steps were searched again on PET-MAD alone, about three times as hard and from another seed. In rev-vdW-DF2 its top was over 0.1 eV lower (about 14% of a typical barrier) in 24, and that much higher in 11. Only 10 of the lower ones were converged saddles that lead to the products, and those were at most 0.5 eV lower.", "As a test of the program alone, VASP made r²SCAN+rVV10 single points on the same structures for 1099 steps of smaller fragments without spin. Its barriers differed from our DFT code's by a mean 0.004 eV (0.6% of their mean size), and by at most 0.03."], "outcome": "The top is a saddle that was converged on DFT's forces, with a negative curvature along its mode. DFT relaxations from its two sides gave the structures before and after it. Those could stop at 0.05 eV/Å, so either may be a shelf and no true minimum.", "top_above_the_reactants_eV": {"rev-vdW-DF2": 1.85, "r²SCAN+rVV10": 1.9, "optB88-vdW": 1.91, "RPBE": 1.97, "range": "0.12 eV, 6% of their mean size (0.06 eV without RPBE)"}, "reaction_energy_eV": {"rev-vdW-DF2": 0.78, "r²SCAN+rVV10": 0.95, "optB88-vdW": 0.74, "RPBE": 0.85, "range": "0.21 eV, 25% of their mean size (0.21 eV without RPBE)", "signs": "agree"}, "rates": {"about": "By transition-state theory, at kT/h over the highest in free energy of the top and the two sides, with no tunnelling, diffusion or count of equivalent paths. Where two fragments meet, a constant is per site, and is to be multiplied by both coverages. The adsorbate's atoms vibrate harmonically on a rigid slab, with imaginary modes and those under 50 cm⁻¹ raised to that, which understates the entropy of what is loosely bound.", "°C": [200, 300, 400], "forward": {"rev-vdW-DF2_zero_point_change_to_the_top_eV": -0.03, "rev-vdW-DF2_prefactor_over_the_top_at_300_°C_per_s": "2.2e+12", "log10_rate_constant_per_s": {"rev-vdW-DF2": [-7.1, -3.7, -1.3], "r²SCAN+rVV10": [-7.6, -4.1, -1.7], "optB88-vdW": [-7.7, -4.2, -1.7], "RPBE": [-8.4, -4.8, -2.3], "range": [1.3, 1.1, 1.0], "range_without_RPBE": [0.6, 0.5, 0.4]}}, "backward": {"rev-vdW-DF2_zero_point_change_to_the_top_eV": -0.14, "rev-vdW-DF2_prefactor_over_the_top_at_300_°C_per_s": "3.5e+11", "log10_rate_constant_per_s": {"rev-vdW-DF2": [1.7, 3.4, 4.6], "r²SCAN+rVV10": [2.9, 4.5, 5.5], "optB88-vdW": [0.6, 2.5, 3.9], "RPBE": [1.0, 2.8, 4.2], "range": [2.3, 2.0, 1.6], "range_without_RPBE": [2.3, 2.0, 1.6]}}}, "in_rev-vdW-DF2": {"apart": {"Al(C2H5)*": "Al to 2 Al and 2 Ir", "H*": "H to 1 Ir", "Al*": "Al to 2 Al and 2 Ir", "C2H6*": "no bond to the slab"}, "along_the_path": {"before": {"eV_against_the_top_on_the_structures_mesh": -1.76, "parting_Al1–C2_Å": 1.96, "forming_C2–H9_Å": 2.97, "bonded": "Al to 2 Al and 2 Ir; H to 1 Ir"}, "top": {"eV_against_the_top_on_the_structures_mesh": 0.0, "parting_Al1–C2_Å": 2.16, "forming_C2–H9_Å": 1.43, "bonded": "Al to 2 Al and 2 Ir"}, "after": {"eV_against_the_top_on_the_structures_mesh": -1.09, "parting_Al1–C2_Å": 3.7, "forming_C2–H9_Å": 1.1, "bonded": "Al to 2 Al and 2 Ir"}}, "at_the_top": {"bonds_to_the_slab_Å": {"Al1–Ir(s)": [2.35, 2.48], "Al1–Al(s)": [2.87, 2.89]}, "own_bonds_Å": {"Al1–C2": 2.16, "C2–H3": 1.11, "C2–H4": 1.1, "C2–C5": 1.53, "C5–H6": 1.1, "C5–H7": 1.1, "C5–H8": 1.1, "Al1–H9": 1.74}, "bader_charge_e": 1.28, "bader_charges_e": {"Al1": 1.65, "C2": -0.47, "H3": 0.02, "H4": 0.06, "C5": 0.02, "H6": 0.02, "H7": -0.01, "H8": 0.01, "H9": -0.02}, "work_function_eV": {"clean": 5.22, "with_it": 4.06}, "d_band_centre_of_the_bonded_atoms_when_clean_eV": -1.69, "largest_move_of_a_slab_atom_Å": 0.14, "wavenumbers_cm-1": "1311i 32 56 116 122 150 183 230 279 471 635 774 902 961 1037 1140 1184 1351 1373 1435 1447 1610 2878 2926 2952 2988 2995", "structure_Å": "Al1 0.00 0.00 1.73; C2 -0.58 -1.29 3.37; H3 -0.77 -0.38 3.99; H4 -1.49 -1.90 3.52; C5 0.69 -2.04 3.77; H6 0.86 -2.89 3.08; H7 1.59 -1.41 3.73; H8 0.61 -2.45 4.79; H9 -0.90 -1.47 2.00; Al(s) -1.86 1.18 -0.10; Al(s) 1.75 -1.38 -0.11; Ir(s) 0.82 1.14 -0.15; Ir(s) -0.94 -1.35 -0.12"}}, "run_times": ["a search for a fragment's poses with the learned potential PET-MAD (72 atoms): 413 s on 16 vCPUs (Intel Xeon).", "a search for a step's saddles with the learned potential PET-MAD (73 atoms): 835 s on 16 vCPUs (AMD EPYC).", "rev-vdW-DF2 search for a saddle and its ends in our DFT code, with the learned potential PET-MAD choosing the steps, 2 runs (73 atoms): 1,400 to 1,462 s each on 16 vCPUs (AMD EPYC, Intel Xeon).", "rev-vdW-DF2 relaxation of a slab in our DFT code (64 atoms): 18 s on 16 vCPUs (AMD EPYC).", "rev-vdW-DF2 single point on a slab in our DFT code, with a search for lower electronic states, 3 runs (64 to 73 atoms): 13 to 532 s each on 16 vCPUs (AMD EPYC, Intel Xeon).", "r²SCAN+rVV10 single point on a slab in our DFT code, with a search for lower electronic states, 2 runs (64 to 73 atoms): 79 to 132 s each on 16 vCPUs (AMD EPYC).", "optB88-vdW single point on a slab in our DFT code, with a search for lower electronic states, 2 runs (64 to 73 atoms): 30 to 65 s each on 16 vCPUs (AMD EPYC, Intel Xeon).", "RPBE single point on a slab in our DFT code, with a search for lower electronic states, 2 runs (64 to 73 atoms): 19 to 97 s each on 16 vCPUs (AMD EPYC, Intel Xeon).", "searches for saddles and their ends with a learned potential, and not DFT (73 atoms): 10 s on one shared H100.", "rev-vdW-DF2 force constants of an adsorbate by finite differences in our DFT code, 2 runs (73 atoms): 933 to 1,003 s each on 16 vCPUs (Intel Xeon)."]}